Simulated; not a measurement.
{"formula": "Ti7NbN8", "space_group": "Fm-3m", "property": "thermal expansion", "method": {"name": "the quasi-harmonic approximation to first order (Grüneisen's relation), by finite displacements in r²SCAN", "program": "The DFT code for the forces and stresses, with our own scripts for the phonons and their sums", "known_error": "In our test of r²SCAN on 24 metals, mostly elements, the mean coefficient near 300 K was typically 10% from the measured one, and nine in ten were within 27%."}, "notes": ["The phonons are frozen waves at 3 special wavevectors, in supercells of up to 64 atoms, with the crystal pulled and pushed by up to 0.8%.", "The modes and the stiffness are kept as at 0 K, so above 300 K a real crystal's coefficient usually rises further than these do.", "The full quasi-harmonic approximation, which lets the crystal soften as it swells and here, as a simplification, takes each frequency as a straight line in the strain, is no surer than the first order.", "The listed modes are at the volume of 0 K, and their Grüneisen parameters are for pressure from all sides. A single mode's is less sure than a group's, above all at a low frequency.", "Left out are defects, melting and other changes of phase, and any anharmonicity beyond the modes' shift with strain.", "A mean coefficient is over the directions, and at one temperature unless a range is named. The bulk moduli are Reuss's bound. Those at 0 and 300 K are the static lattice's at those temperatures' volumes, so they have only the softening that comes from swelling. The modes are grouped by frequency, and their Grüneisen parameters are weighted by heat capacity. Those, the thermal pressures and any compliances are at the volume of 0 K with zero-point motion, and the mean coefficient is the thermal pressure over three times the modulus there.", "Wavevectors q are in the reciprocal axes of the conventional cell."], "structure": {"cell": {"a": 8.515}, "sites": [["Ti", "4a", 0, 0, 0], ["Ti", "24d", 0, 0.25, 0.25], ["Nb", "4b", 0.5, 0.5, 0.5], ["N", "8c", 0.25, 0.25, 0.25], ["N", "24e", 0.2461, 0, 0]], "relaxed_in": "r²SCAN", "starting_structure": "an ordered model of a disordered alloy, made by putting other elements into a structure from the Materials Project or the Crystallography Open Database and relaxing it with the learned potential PET-OMat"}, "values": {"mean_linear_expansion_at_300_K_1e-6_per_K": 7.6, "mean_linear_expansion_by_temperature_1e-6_per_K": {"100 K": 2.9, "200 K": 6.0, "300 K": 7.6, "400 K": 8.5, "500 K": 9.0, "700 K": 9.4, "1000 K": 9.8, "1300 K": 10.0}, "mean_linear_expansion_from_300_to_1000_K_1e-6_per_K": 9.2, "fully_quasi_harmonic_expansion_at_300_K_1e-6_per_K": 7.9, "electrons_part_of_expansion_1e-6_per_K": 0.1, "mean_gruneisen_parameter_at_300_K": 2.04, "mean_frequency_by_half_of_the_modes_cm-1": {"lower": 212, "upper": 534}, "gruneisen_parameter_by_half_of_the_modes": {"lower": 2.2, "upper": 1.8}, "part_of_mean_expansion_by_half_of_the_modes_1e-6_per_K": {"lower": 4.9, "upper": 2.7}, "thermal_pressure_at_300_K_MPa_per_K": 6.6, "zero_point_swelling_percent_of_volume": 0.74, "volume_at_300_K_Å3_per_atom": 9.75, "density_at_300_K_g_per_cm3": 5.75, "static_bulk_modulus_GPa": 298, "bulk_modulus_at_0_K_GPa": 291, "bulk_modulus_at_300_K_GPa": 287, "heat_capacity_at_constant_pressure_at_300_K_J_per_K_mol_atoms": 19.4, "specific_heat_at_300_K_J_per_g_K": 0.574, "electrons_part_of_heat_capacity_J_per_K_mol_atoms": 0.3, "calculated_wavevectors": [{"at": "q = (1/2, 0, 0)", "percent_of_zone": 25.0, "modes_as_cm-1_and_gruneisen_parameter": [[101, 0.5], [101, 0.5], [138, 2.5], [156, 4.3], [157, 3.9], [157, 3.9], [162, 4.1], [171, 2.46], [181, 3.06], [181, 3.06], [191, 2.55], [201, 2.59], [220, 1.37], [220, 1.37], [224, 2.04], [230, 1.93], [248, 1.33], [248, 1.33], [263, 1.44], [263, 1.44], [270, 2.04], [272, 1.77], [289, 1.87], [289, 1.87], [494, 2.16], [494, 2.16], [507, 1.94], [507, 1.94], [510, 1.91], [510, 1.91], [511, 1.87], [513, 1.72], [514, 1.79], [514, 1.79], [520, 1.81], [520, 1.81], [524, 1.88], [534, 1.78], [536, 1.76], [546, 1.86], [546, 1.86], [554, 1.55], [564, 1.59], [564, 1.59], [564, 1.88], [577, 1.85], [579, 1.8], [612, 1.7]]}, {"at": "q = (1/2, 1/2, 0)", "percent_of_zone": 50.0, "modes_as_cm-1_and_gruneisen_parameter": [[136, 2.8], [136, 1.1], [144, 3.5], [151, 3.3], [161, 3.3], [163, 2.2], [181, 2.97], [182, 2.95], [193, 2.58], [198, 1.95], [204, 1.87], [212, 2.18], [214, 2.26], [217, 2.19], [226, 1.31], [231, 1.77], [246, 1.77], [254, 1.07], [257, 1.66], [260, 1.45], [264, 1.82], [280, 1.66], [296, 1.73], [298, 1.7], [496, 2.15], [503, 2.0], [509, 1.9], [513, 1.85], [514, 1.88], [515, 1.92], [515, 1.86], [516, 1.87], [518, 1.93], [518, 1.75], [524, 1.83], [526, 1.85], [530, 1.81], [535, 1.72], [535, 1.87], [538, 1.74], [546, 1.6], [549, 1.63], [557, 1.72], [561, 1.89], [569, 1.84], [575, 1.85], [582, 1.87], [610, 1.72]]}, {"at": "W", "percent_of_zone": 25.0, "modes_as_cm-1_and_gruneisen_parameter": [[148, 4.7], [149, 2.3], [160, 3.2], [160, 3.2], [175, 2.96], [175, 2.96], [176, 3.24], [186, 2.94], [190, 3.13], [203, 1.4], [203, 1.4], [210, 0.57], [220, 0.67], [224, 1.64], [224, 1.64], [240, 2.11], [255, 1.68], [255, 1.68], [265, 1.29], [270, 2.04], [271, 1.99], [275, 1.72], [275, 1.72], [276, 1.37], [487, 2.13], [496, 2.08], [496, 2.08], [496, 2.16], [500, 2.01], [505, 1.9], [513, 1.91], [513, 1.91], [516, 1.85], [516, 1.86], [519, 1.81], [519, 1.81], [524, 1.9], [524, 1.9], [533, 1.66], [533, 1.66], [536, 1.66], [539, 1.66], [554, 1.72], [554, 1.72], [564, 1.9], [569, 1.83], [584, 1.81], [616, 1.69]]}]}, "ground_state": {"method": "r²SCAN", "program": "dft", "energy_above_hull_meV_per_atom": 27, "magnetic_order": "none"}, "notes_on_the_results": {"notes": ["As a check, a set that samples the zone more coarsely (2 special wavevectors, in supercells of up to 32 atoms) gives a mean coefficient of 7.5 × 10⁻⁶/K and a mean Grüneisen parameter of 2.01. Both sets were chosen by the learned potentials PET-OMAD and PET-OMat, which give 8.6 and 8.9 × 10⁻⁶/K for the mean coefficient, on structures that the potentials relaxed and DFT didn't.", "In the coarser set of wavevectors, the Grüneisen parameters of the groups of modes differ by up to 0.05, and their mean frequencies by up to 2%.", "No mode at these wavevectors has a negative Grüneisen parameter.", "In DFT the crystal has no imaginary mode at the wavevectors that were calculated for these numbers, near the volume that zero-point motion gives it. The electrons are smeared by 0.25 eV, which can hide an instability that comes from states near the Fermi level. The crystal is stable throughout the zone in the learned potentials PET-OMAD and PET-OMat, on structures that the potentials relaxed and DFT didn't. But in the learned potential PET-MAD, which relaxes the structure in place of DFT, the crystal has an imaginary mode of 75i cm⁻¹ at rest or under a slight strain. None of the distortions that DFT tried, frozen in with nothing relaxed, lowers its energy noticeably. If it has a very soft mode after all, so few wavevectors miss what that adds.", "A separate calculation of its harmonic spectrum, by frozen waves, found no imaginary mode at its own wavevectors."]}, "run_times": {"this_property": ["The learned potential PET-OMAD, relaxation, and quasi-harmonic phonons in supercells (16-atom unit cell): 97 s on 4 vCPUs (AMD EPYC).", "The learned potential PET-MAD, relaxation, and quasi-harmonic phonons in supercells (16-atom unit cell): 1.9 min on 4 vCPUs (AMD EPYC).", "The learned potential PET-OMat, relaxation, and quasi-harmonic phonons in supercells (16-atom unit cell): 98 s on 4 vCPUs (AMD EPYC).", "The learned potential PET-MAD, search for soft phonons and shears in small supercells, with nothing relaxed (16-atom unit cell, 3 irreducible q-points): 31 s on 4 vCPUs (AMD EPYC).", "The learned potential PET-OMat, search for soft phonons and shears in small supercells, with nothing relaxed (16-atom unit cell, 3 irreducible q-points): 22 s on 4 vCPUs (AMD EPYC).", "r²SCAN single point, 63 runs: from 8 s (16 atoms, 11×11×11 k-mesh) to 2.8 min (64 atoms, 4×4×4 k-mesh) on 16 vCPUs (AMD EPYC), summing to 74 min.", "r²SCAN single point, 8 runs (16 atoms, 6×6×6 k-mesh): 7 to 18 s each on 4 vCPUs (AMD EPYC), summing to 2.0 min.", "Together these used 20 vCPU-hours."]}}